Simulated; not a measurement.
{"formula": "Tl6SI4", "space_group": "P4/mnc", "property": "the gap in a hybrid that is tuned to an exact condition in this crystal", "method": {"name": "an optimally tuned hybrid, starting from the crystal as relaxed in r²SCAN+rVV10", "program": "Our DFT code; Quantum ESPRESSO 7.5 and the patched development version 8.0dev_s227 for the tuning; Wannier90 4.0.3", "run_in": "an optimally tuned hybrid with spin–orbit coupling", "in_general": "It is a PBE-based variant of Wing et al.'s hybrid (arXiv:2012.03278). Exact exchange has a share 1/ε∞ at long range. At short range it is tuned until removing an electron from a valence Wannier function costs its level's depth. Elements beyond Ni bring spin–orbit coupling. On 16 simple solids' measured cells, ours missed measured gaps by 0.13 eV on average, 0.4 at worst, allowing for omitted zero-point motion. Quantum ESPRESSO gives the energies, Wannier90 the function, pydefect the images' term and our DFT code the bands. Our own scripts find the share and the function's level and spread, and take spin–orbit coupling and off-mesh edges from a simpler hybrid.", "caveats": ["With r²SCAN's permittivity in place of a hybrid's, this version's gaps lay 0.1 eV under the published method's on average in 16 solids, and 0.3 eV under at most."]}, "notes": ["The crystal as relaxed in r²SCAN+rVV10 was calculated, with no atom moved, in a hybrid based on PBE whose share of exact exchange changes smoothly with the distance between electrons, from one value to another, and is half-way at 1.3 Å. That distance, set by a range parameter of 0.2 per bohr, is held fixed. Quantum ESPRESSO and Wannier90 tuned the share, and our DFT code gave the bands.", "None of the solids behind this hybrid's stated error has an element beyond Ba, so its error here may be larger."], "structure": {"cell": {"a": 9.123, "c": 9.635}, "sites": [["Tl", "4e", 0, 0, 0.2999], ["Tl", "8h", 0.1086, 0.3106, 0], ["S", "2a", 0, 0, 0], ["I", "8g", 0.1623, 0.6623, 0.25]], "relaxed_in": "r²SCAN+rVV10", "starting_structure": "a measured one from the Crystallography Open Database"}, "values": {"band_gap_by_the_optimally_tuned_hybrid_in_eV": 2.19, "excess_of_the_least_direct_gap_over_the_band_gap_by_the_optimally_tuned_hybrid_in_eV": 0, "tuned_share_of_exact_exchange_at_short_range_in_%": 38.4, "spread_of_the_Wannier_function_that_it's_tuned_on_in_Å²": 4.58}, "notes_on_the_results": {"notes": ["At long range the share is 15.0%, the inverse of the electronic permittivity, which by perturbation theory in r²SCAN is 6.66, the mean of the principal values 6.52, 6.52 and 6.94.", "The share at short range was tuned on a Wannier function of the topmost isolated valence bands (15 per formula unit). Of the functions nearest to I, which make up 72% of the levels near the valence top, it had the highest mean level in a first trial. Its centre is at I, and its spread is 4.58 Å².", "In exact theory, taking an electron out of the highest filled level costs just that level's depth. A solid's bands are too spread out to show whether a hybrid obeys this, so it is asked of the function. In a cell of 44 atoms, with 0.27 eV added for the hole's periodic images, taking the electron out cost 0.19 eV more than the depth at a share of 26%, and 0.06 eV less than the depth at a share of 42%. A straight line through those gives the tuned share, 38.4%. An error of a tenth in the images' term would move that by 1.7 points.", "Band gap in the tuned hybrid, with spin–orbit coupling: 2.19 eV, direct, at Γ. Without the coupling the band gap is 2.43 eV. The change that the coupling makes was found on a coarser k-mesh."]}, "run_times": {"this_calculation": ["Our DFT code, r²SCAN DFPT permittivity and Born charges with their ground state (22 atoms, 3×3×3 k-mesh, 4×4×4 k-mesh for the density and further k-points of its own for the field's response): 6.7 min on 16 vCPUs (Intel Xeon).", "pydefect, image-charge correction: 2 s on 4 vCPUs (AMD EPYC).", "Our DFT code, PBE-based global hybrid single point with band energies (22 atoms, 3×3×3 k-mesh, bands at 2 k-points): 3.0 min on 32 vCPUs (Intel Xeon).", "Our DFT code, PBE-based global hybrid single point with band energies (22 atoms, 4 k-points, bands at 1 k-point): 60 s on 16 vCPUs (AMD EPYC).", "Our DFT code, range-separated hybrid single point (22 atoms, 3×3×3 k-mesh): 1.8 min on 32 vCPUs (Intel Xeon).", "Our DFT code, range-separated hybrid single point (22 atoms, 4 k-points): 46 s on 16 vCPUs (AMD EPYC).", "Our DFT code, r²SCAN+SOC single point with band energies (22 atoms, 8 k-points, with a search for the band edges over many further k-points): 21 s on 16 vCPUs (AMD EPYC).", "Our DFT code, PBE-based global hybrid+SOC single point (22 atoms, 4 k-points): 17 min on 32 vCPUs (Intel Xeon)."]}}